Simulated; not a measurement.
{"property": "cleavage", "host": "Pt", "host_structure": "fcc", "plane": "(1 1 1)", "series": ["The cleavage of fcc Pt", "The cleavage of fcc crystals on (1 1 1)"], "definition": "The work of separation is the energy to part the crystal at a cut, per unit area, and so is the sum of the two new faces' energies. The rigid one moves the two sides apart with no atom relaxed, and the traction is its slope with the opening. The cut is the one with the lowest relaxed work that was found in the plane's own cell, and the lowest work also counts any wider cell that was searched. Griffith's toughness is the stress intensity at which a sharp mode-I crack on this plane releases the lowest work, by anisotropic elasticity in plane strain. It is given as a range over the directions of the crack's front. It leaves out lattice trapping and plastic flow, so a ductile metal's real toughness is far higher. The z axis is the plane's normal, so a slab's upper face is (1 1 1).", "method": "r²SCAN in VASP 6.6.1 (a patched build), on 7 atoms that are 15.9 Å thick, in a cell of 2.79 × 2.79 Å at 60°, with about 12.5 Å of vacuum once they're apart. The learned potential PET-MAD ranked 1 cut of the plane's own cell, and searched the lowest for other forms, in 32 relaxations from shakes and bursts of heat. It searched 1 doubled cell and the 2×2 one likewise, for reconstructions and stepped cuts, in 179 more. r²SCAN then relaxed the starts that are listed, and every value and structure here is DFT's. No atom was added or removed, and a reconstruction of a longer period would be missed. Proposed forms in which a layer peels off, or a whole dense plane of a clean face slides onto other sites, were left out, since in a metastable crystal they begin another phase. The slab's middle, with 1 of its atoms, was held as in the crystal. The rest was relaxed on 169 k-points, and the energy is on 432 k-points, with Methfessel–Paxton smearing of 0.16 eV and, where its faces differ, a dipole correction. A relaxation had that only if the slab has a gap and its two vacuum levels differ by over 1 eV. The closed cell has the same points in the plane, and its cut was opened by lengthening its third vector, with fewer points along that as it opens, which can move the curve's tail by up to 3% of the work. All values are from plane waves to 600 eV and the PAW dataset Pt_sv_GW. Stresses were corrected for the basis's Pulay stress. The clean cells were run without spin. PBEsol, RPBE and r²SCAN+rVV10 repeated the key energies, and the traction at r²SCAN's peak, as single points on its structures, strained to their own lattices, but for r²SCAN+rVV10, which is on r²SCAN's. The other functionals had the starting moments of r²SCAN's magnetic states, and tried no others. Bader's charges are from critic2. Neighbours are listed out to 3.40 Å, or to 1.22 times the nearest one's distance if that is more, and gaps are those on the k-mesh. There is no spin–orbit coupling, zero-point motion or temperature.", "known_errors": "The main method missed its check against published measurements, most of them taken from abstracts or at second hand: Griffith's toughness was off by 64% (1.3 MPa√m) at the median of 12 measured planes of metallic crystals, and too low in 9, as plastic flow adds to the real one, and the order was right in 60% of the pairs whose measurements differ by over 30%. The plane of lowest toughness was one that is seen to cleave most readily in 36 of 47 crystals. In a sample of planes, a finer k-mesh or a thicker slab moved the work by under 1%, but by 3% where a face reconstructs deeply. Single points in a second code, our DFT code, on the same structures gave most works within 2%, and all within about 4%. With dispersion a slab still attracts its images: twice the vacuum raised such functionals' works by up to 0.013 J/m², which is 3% of a layered crystal's. A harder search of the wider cells was then added wherever a wider form competes, except in metallic elements, but such a plane may have a still lower one. The traction is that of the cut of the lowest rigid work, and on the learned potential another cut's peak is over 10% lower in 4% of planes.", "doubts": ["r²SCAN gives the unstrained Pt moments of up to 0.41 μB, which lower it by 3 meV an atom. It isn't a ferromagnet, so that was taken as the functional's error, and its own atoms were given no moments."], "rigid_work_of_separation_J_per_m2": {"r2SCAN": 3.37, "PBEsol": 3.68, "RPBE": 2.56, "r2SCAN+rVV10": 4.18}, "relaxed_work_of_separation_J_per_m2": {"r2SCAN": 3.36, "PBEsol": 3.68, "RPBE": 2.55, "r2SCAN+rVV10": 4.17}, "agreement_on_the_lowest_work": "The methods span 1.62 J/m², or 47% of their mean size.", "peak_traction_GPa": {"r2SCAN": 26.7, "PBEsol": 30.0, "RPBE": 23.0, "r2SCAN+rVV10": 29.2}, "agreement_on_the_traction": "The methods span 7 GPa, or 26% of their mean size.", "opening_at_the_peak_r2SCAN_ang": 0.45, "Griffith_toughness_r2SCAN_MPa_sqrt_m": [0.74, 0.75], "stiffness_along_the_normal_r2SCAN_GPa": 340, "cut": {"bonds_broken_in_the_cell": "3 Pt–Pt of 2.79 Å", "outermost_atoms": "1 Pt on both faces", "gap_between_its_atomic_planes_ang": 2.27, "bonds_broken_per_nm2": 44.6, "rigid_work_per_broken_bond_r2SCAN_eV": 0.47}, "perfect_crystal_r2SCAN": {"space_group": "Fm-3m (225)", "conventional_cell_to_which_the_indices_refer": {"a_ang": 3.94}, "atoms": [{"element": "Pt", "neighbours_ang": "12 Pt at 2.786", "bader_charge_e": 0.0}]}, "rigid_opening_r2SCAN": {"columns": ["opening_ang", "energy_J_per_m2", "traction_GPa"], "rows": ["0 | 0.0 | -0.16", "0.15 | 0.135 | 16.6", "0.3 | 0.452 | 24.5", "0.45 | 0.843 | 26.7", "0.6 | 1.239 | 25.6", "0.8 | 1.719 | 22.0", "1.05 | 2.203 | 16.7", "1.4 | 2.674 | 10.5", "1.9 | 3.051 | 5.13", "2.6 | 3.271 | 1.6", "3.6 | 3.355 | 0.29", "apart | 3.374 | –"]}, "starts_on_the_coarser_mesh_r2SCAN": [{"start": "the rigid cut", "work_J_per_m2": 3.36, "ended": "as the one given"}, {"start": "a shake of the best", "work_J_per_m2": 3.36}], "relaxed_slab_r2SCAN": {"work_function_eV": 5.75, "outermost_atoms_of_either_face": [{"element": "Pt", "depth_ang": 0.0, "moved_outwards_ang": 0.01, "moved_sideways_ang": 0.0, "neighbours_ang": "6 Pt at 2.786, 3 Pt at 2.812", "bader_charge_e": -0.05}, {"element": "Pt", "depth_ang": 2.31, "moved_outwards_ang": -0.02, "moved_sideways_ang": 0.0, "neighbours_ang": "9 Pt at 2.784, 3 Pt at 2.812", "bader_charge_e": 0.04}], "structure": {"cell_ang": [[2.786, 0.0, 0.0], [1.393, 2.413, 0.0], [0.0, 0.0, 26.1]], "atoms_ang": ["Pt 1.393 0.804 6.236", "Pt 2.786 1.608 8.543", "Pt 4.179 2.413 10.811", "Pt 5.572 3.217 13.074", "Pt 6.965 4.021 15.336", "Pt 8.357 4.825 17.605", "Pt 9.750 5.629 19.911"]}}, "run_times": ["r²SCAN relaxation of the crystal, in VASP (1 atoms): 177 s on 16 vCPUs (AMD EPYC).", "a search of cuts and their faces on the learned potential PET-MAD (7 atoms): 94 s on 16 vCPUs (AMD EPYC).", "r²SCAN relaxation of a slab, in VASP (7 atoms): 359 s on 16 vCPUs (AMD EPYC).", "r²SCAN relaxation of a slab, from a shake, in VASP (7 atoms): 1,421 s on 16 vCPUs (AMD EPYC).", "r²SCAN single point of the closed cell, in VASP (7 atoms): 332 s on 16 vCPUs (AMD EPYC).", "r²SCAN single point of a slab, in VASP, 2 runs (7 atoms): 413 to 548 s each on 16 vCPUs (AMD EPYC).", "r²SCAN single point of a partly opened cut, in VASP, 10 runs (7 atoms): 342 to 719 s each on 16 vCPUs (AMD EPYC, Intel Xeon).", "PBEsol relaxation of the crystal, in VASP (1 atoms): 25 s on 16 vCPUs (AMD EPYC).", "PBEsol single point of the closed cell, in VASP (7 atoms): 68 s on 16 vCPUs (AMD EPYC).", "PBEsol single point of a slab, in VASP, 2 runs (7 atoms): 107 to 139 s each on 16 vCPUs (AMD EPYC).", "PBEsol single point of a partly opened cut, in VASP (7 atoms): 168 s on 16 vCPUs (Intel Xeon).", "RPBE relaxation of the crystal, in VASP (1 atoms): 25 s on 16 vCPUs (AMD EPYC).", "RPBE single point of the closed cell, in VASP (7 atoms): 105 s on 16 vCPUs (AMD EPYC).", "RPBE single point of a slab, in VASP, 2 runs (7 atoms): 156 to 186 s each on 16 vCPUs (AMD EPYC).", "RPBE single point of a partly opened cut, in VASP (7 atoms): 207 s on 16 vCPUs (AMD EPYC).", "r²SCAN+rVV10 single point of the closed cell, in VASP (7 atoms): 278 s on 16 vCPUs (AMD EPYC).", "r²SCAN+rVV10 single point of a slab, in VASP, 2 runs (7 atoms): 358 to 517 s each on 16 vCPUs (AMD EPYC).", "r²SCAN+rVV10 single point of a partly opened cut, in VASP (7 atoms): 462 s on 16 vCPUs (AMD EPYC).", "a search of faces in a wider cell on the learned potential PET-MAD, 2 runs (14 to 28 atoms): 127 to 387 s each on 16 vCPUs (AMD EPYC).", "r²SCAN phonons and stiffness of the unstrained crystal, in VASP (32 atoms): 3,507 s on 32 vCPUs (AMD EPYC)."]}